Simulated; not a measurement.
{"formula": "BaGaON", "space_group": "Pca2_1", "property": "relaxed structure and formation energy", "method": {"name": "r²SCAN", "program": "dft", "known_error": "On compounds other than oxides and halides in our tests, it missed measured formation enthalpies by 0.06 eV per atom and volumes by 1.6% on average. Its competing phases and elements may have used any of our builds. Put on one zero, their energies agreed within 0.13 meV per atom in nine of ten, but about one magnetic run in fifty ended in another state."}, "notes": ["A learned potential took the relaxation's first steps, and DFT finished it. No distortion of lower symmetry was looked for, except any that an order of spins or orbitals brings, so the crystal may be unstable against one.", "The hull is built from a list of measured and predicted phases of these elements, in the same method. Most of those were relaxed by a learned potential and then loosely by DFT, which in a few left the potential's cell as it was.", "The formation energy is relative to bcc Ba, α-Ga, O₂ molecules and N₂ molecules.", "Our list of phases has no other structure of this formula, so none was compared.", "The gap in r²SCAN is typically 20 to 30% too narrow, by our tests."], "values": {"formation_energy_eV_per_atom": -1.639, "energy_above_hull_meV_per_atom": 68, "cohesive_energy_eV_per_atom": 4.77, "band_gap_eV": 2.25, "gap_is_direct": false, "least_direct_gap_eV": 2.27, "density_g_per_cm3": 6.08, "volume_Å3_per_atom": 16.18, "magnetic_order": "none", "dimensions_of_bonding": 3, "is_polar": true, "nearest_neighbours_Å": {"Ga–N": 1.91, "Ga–O": 1.95, "Ba–O": 2.65}, "neighbours": {"Ba": "5 O at 2.65 to 3.06 Å and 1 N at 2.75 Å [1 more N at 3.27 Å]", "Ga": "3 N (2 at 1.91 and 1 at 1.93 Å) and 1 O at 1.95 Å [GaN₃O tetrahedron, angles 105 to 119°]", "O": "1 Ga at 1.95 Å and 5 Ba at 2.65 to 3.06 Å", "N": "3 Ga (2 at 1.91 and 1 at 1.93 Å) and 1 Ba at 2.75 Å"}, "shortest_distances_of_other_pairs_Å": {"Ba–Ga": 3.18, "Ga–Ga": 3.27, "Ba–Ba": 3.73}, "lowest_mixture_of_other_formulas": [{"formula": "BaO", "space_group": "Fm-3m", "share_of_atoms": 0.5, "formation_energy_eV_per_atom": -2.759, "structure_is_from": "the Materials Project"}, {"formula": "GaN", "space_group": "P6_3mc", "share_of_atoms": 0.5, "formation_energy_eV_per_atom": -0.653, "structure_is_from": "the Materials Project"}], "energy_above_that_mixture_meV_per_atom": 68}, "structure": {"cell": {"a": 6.046, "b": 7.736, "c": 5.535}, "sites": [["Ba", "4a", 0.0428, 0.1783, 0], ["Ga", "4a", 0.0909, 0.5874, 0.0031], ["O", "4a", 0.0372, 0.8357, 0.0093], ["N", "4a", 0.1438, 0.5227, 0.6744]], "relaxed_in": "r²SCAN", "before_relaxation": {"source": "a calculated one from the Open Quantum Materials Database", "space_group": "Pca2_1", "cell": {"a": 6.048, "b": 7.778, "c": 5.574}, "sites": [["Ba", "4a", 0.0447, 0.1778, 0], ["Ga", "4a", 0.0869, 0.5882, 0.0026], ["O", "4a", 0.026, 0.8372, 0.0098], ["N", "4a", 0.1452, 0.5258, 0.6748]]}}, "notes_on_the_results": {"notes": ["Through its 5 O and 1 N, Ba shares edges with 8 Ba and 2 Ga, and corners with 4 Ba (Ba–O–Ba 160 to 175°) and 4 Ga. Through its 1 O and 3 N, Ga shares edges with 2 Ba, and corners with 4 Ba and 6 Ga (Ga–N–Ga 118 to 123°).", "No moments survive from a start with parallel spins.", "The band gap is indirect, from Γ to the zone-boundary point k = (0, 0.5, 0). The least direct gap lies at Γ. Here k is in the reciprocal axes of the conventional cell."]}, "run_times": {"relaxation_and_ground_state": ["The learned potential PET-MAD, first guess at the structure, which DFT may not use (16 atoms): 21 s on 4 vCPUs (AMD EPYC).", "r²SCAN single point, 2 runs (16 atoms): 22 s (36 k-points, spin-polarised) and 26 s (150 k-points) on 4 vCPUs (AMD EPYC).", "r²SCAN relaxation (16 atoms, 36 k-points, 6 steps): 20 s on 4 vCPUs (AMD EPYC).", "r²SCAN single point with band energies (16 atoms, 36 k-points, bands at 72 k-points): 13 s on 16 vCPUs (AMD EPYC).", "r²SCAN single point with band energies (16 atoms, 36 k-points, bands at 9 k-points): 13 s on 4 vCPUs (AMD EPYC).", "Together these used 10 vCPU-minutes."]}}